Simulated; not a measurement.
{"formula": "Ba3BeZr6Cl18", "space_group": "R-3c", "property": "spin–orbit splittings at the band edges", "method": {"name": "r²SCAN with spin–orbit coupling", "program": "dft", "known_error": "In our tests on 11 semiconductors with no atom heavier than tellurium, r²SCAN's split-off energies were typically 5% under the measured ones (in Carrier and Wei, arXiv:cond-mat/0403409), while its gaps are usually too narrow, and its spin splittings have had only one test against measurement (Sakano et al., arXiv:1205.3005)."}, "notes": ["The bands, and so the gap, were made self-consistent with spin–orbit coupling, with no atom moved.", "The crystal has an inversion, which with time reversal keeps every level twofold, so no band's spins are split.", "Coordinates of k are in the reciprocal axes of the conventional cell.", "The remaining notes are on the crystal's structure and ground state.", "The gap of a halide in r²SCAN+rVV10 is typically 25 to 35% too narrow, by our tests."], "values": {"r²SCAN_gap_without_the_coupling_eV": 1.21, "r²SCAN_gap_with_the_coupling_eV": 1.21, "valence_top_at": "zone-boundary point k = (0, 0.5, 1)", "conduction_bottom_at": "Γ", "valence_spin_splitting_meV": 0, "valence_spin_splitting_coefficient_α_eV_Å": 0, "conduction_spin_splitting_meV": 0, "conduction_spin_splitting_coefficient_α_eV_Å": 0}, "structure": {"cell": {"a": 9.693, "c": 52.185}, "sites": [["Ba", "6a", 0, 0, 0.25], ["Ba", "12c", 0, 0, 0.1113], ["Be", "6b", 0, 0, 0], ["Zr", "36f", 0.0164, 0.2053, 0.4746], ["Cl", "36f", 0.0173, 0.2174, 0.5578], ["Cl", "36f", 0.0256, 0.4456, 0.4473], ["Cl", "36f", 0.0979, 0.528, 0.8323]], "relaxed_in": "r²SCAN+rVV10", "starting_structure": "a calculated one from the Materials Project"}, "ground_state": {"method": "r²SCAN+rVV10", "program": "dft", "energy_above_hull_meV_per_atom": 5, "magnetic_order": "none"}, "notes_on_the_results": {"notes": ["Without the coupling, neither edge is a threefold level that lies clear of the other bands, so no split-off energy is given."]}, "run_times": {"this_property": ["r²SCAN single point, 2 runs (56 atoms): 13 s (16 k-points) and 16 s (32 k-points) on 16 vCPUs (AMD EPYC).", "r²SCAN single point with band energies, 2 runs (56 atoms, 16 k-points): 34 s (bands at 22 k-points) and 39 s (bands at 26 k-points) on 16 vCPUs (AMD EPYC).", "r²SCAN+SOC single point with band energies (56 atoms, 16 k-points, with a search for the band edges over many further k-points): 65 s on 16 vCPUs (AMD EPYC).", "Together these used 45 vCPU-minutes."]}}